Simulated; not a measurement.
{"formula": "Li4Sr2PbSn", "space_group": "Pmm2", "property": "Mössbauer parameters", "of": {"nucleus": "119Sn"}, "method": {"name": "r²SCAN", "program": "dft", "known_error": "In our tests its isomer shifts missed 27 measured ones by 0.12 mm/s on average, and its splittings were typically a quarter off, and too large for tin(II)."}, "notes": ["The parameters are for atoms at rest. Velocities are for the γ ray of 23.87 keV. The splitting has the sign of eQVzz, for the excited level's tabulated quadrupole moment Q of −132 mb (Stone, IAEA, INDC(NDS)-0833, 2021).", "The isomer shift is against CaSnO₃ or SnO₂, from the density at the nucleus by a straight line that is fitted to the measured shifts of 27 sites. How well it ranks similar crystals hasn't been tested.", "Spin–orbit coupling is left out, which can move the gradients at and beside Pb and Sn. In our tests it moved some heavy elements' by next to nothing, and Bi's in Bi₂Se₃ by over half."], "values": {"sites": {"Sn": {"isomer_shift_mm_per_s": 1.77, "quadrupole_splitting_mm_per_s": -0.63, "Vzz_1e21_V_per_m2": 7.61, "asymmetry": 0.04, "Vzz_axis": "along c"}}}, "structure": {"cell": {"a": 4.921, "b": 6.739, "c": 6.382}, "sites": [["Li", "2g", 0, 0.209, 0], ["Li", "2h", 0.5, 0.2881, 0.2128], ["Sr", "1a", 0, 0, 0.5054], ["Sr", "1d", 0.5, 0.5, 0.7124], ["Pb", "1b", 0, 0.5, 0.3285], ["Sn", "1c", 0.5, 0, 0.8877]], "relaxed_in": "r²SCAN", "starting_structure": "a calculated one from the Open Quantum Materials Database"}, "ground_state": {"method": "r²SCAN", "program": "dft", "energy_above_hull_meV_per_atom": 0, "magnetic_order": "none"}, "notes_on_the_results": {"notes": ["By Löwdin's projections, Sn's valence shell holds 1.42 s and 3.90 p electrons, of which the p orbital along the axis of Vzz holds 1.25 electrons, and the two across it 1.32 each on average. These counts move charge from anions to cations, so they compare only between sites with like neighbours, and to about 0.03 electron. In our tests an imbalance of under 0.2 electron followed the gradient poorly. In a few test crystals an s electron was worth about +3.6 mm/s of shift, and a p electron −0.4."]}, "run_times": {"this_property": ["r²SCAN single point with electric field gradients, 2 runs (8 atoms): 20 s (882 k-points) and 30 s (1,944 k-points) on 16 vCPUs (Intel Xeon).", "r²SCAN single point (8 atoms, 420 k-points): 62 s on 4 vCPUs (Intel Xeon).", "Together these used 17 vCPU-minutes."]}}